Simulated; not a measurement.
{"formula": "CuTeSe3", "space_group": "P-1", "property": "orbital make-up of the electronic states", "method": {"name": "r²SCAN+rVV10, with Löwdin's projections of the states", "program": "our DFT code", "known_error": "In our tests on 61 crystals, our DFT code and VASP agreed within 0.05 eV on a centre and 1 point on a share nine times in ten, but another choice of orbitals often changes a share by 10 to 60% of itself, and typically moves a centre by 0.1 eV, or by 0.3 for an early metal's d and 0.7 for a metal's p."}, "notes": ["Our DFT code projects the states on free atoms' orbitals, made orthogonal by Löwdin's method, and our own script averages over energy, so counts and shares are approximate.", "A shell's centre is the mean energy of the middle 80% of its filled states, over all its element's atoms, and its marks are the means around their 10% and 90% points. Its count includes its share of the bonds, so a formally empty shell has one too.", "Energies are from the Fermi level, and states are counted down to −12 eV, or −17 for Te 5s, Te 5p and Se 4p. A shell may have gaps between its marks, so its centre is a mean and needn't be a level. Weight in a distant band can pull a mark far out, and the centre too.", "Densities of states are of both spins, and are converged to about 5%, except beside narrow peaks and in dips. Those at the Fermi level are averaged over about 0.1 eV, so beside a steep edge they take in its tail.", "The rest of the states lies in shells that aren't named, such as most elements' outer s, or in no orbital, as between the atoms. Most metals' empty p shells aren't projected on, so their neighbours' counts and shares take in part of that weight.", "These states are calculated without spin–orbit coupling, which would split Se 4p and Te 5p."], "caution": "The crystal's structure or ground state is in some doubt; see the notes after the results.", "values": {"filled_shells": {"Cu 3d": {"electrons_per_atom": 9.6, "centre_eV": -2.88, "lower_mark_eV": -4.3, "upper_mark_eV": -1.5}, "Te 5s": {"electrons_per_atom": 1.9, "centre_eV": -12.01, "lower_mark_eV": -15.2, "upper_mark_eV": -6.5}, "Te 5p": {"electrons_per_atom": 3.5, "centre_eV": -4.23, "lower_mark_eV": null, "upper_mark_eV": -1.3}, "Se 4p": {"electrons_per_atom": 4.4, "centre_eV": -3.31, "lower_mark_eV": -6.2, "upper_mark_eV": -0.9}}, "states_at_the_fermi_level_per_eV_per_atom": 0.36, "mean_states_per_eV_per_atom_in_ranges_from_the_fermi_level": {"−1.5 to 0 eV": 0.61, "−0.3 to 0 eV": 0.27, "0 to 0.3 eV": 0.29, "0 to 1.5 eV": 0.37}, "shares_at_the_fermi_level_percent": {"Se 4p": 62, "Cu 3d": 21, "Te 5p": 12, "Te 5s": 1, "the rest": 5}, "states_at_the_fermi_level_per_eV_per_atom_of_its_element": {"Cu 3d": 0.37, "Te 5s": 0.009, "Te 5p": 0.21, "Se 4p": 0.37}}, "structure": {"cell": {"a": 4.284, "b": 7.939, "c": 8.945, "alpha": 67, "beta": 76.2, "gamma": 88.45}, "sites": [["Cu", "2i", 0.24, 0.4946, 0.1801], ["Te", "2i", 0.0978, 0.09, 0.6699], ["Se", "2i", 0.1737, 0.385, 0.9611], ["Se", "2i", 0.3311, 0.1916, 0.3602], ["Se", "2i", 0.3069, 0.6737, 0.334]], "relaxed_in": "r²SCAN+rVV10", "starting_structure": "a calculated one from the Alexandria database"}, "ground_state": {"method": "r²SCAN+rVV10", "program": "our DFT code", "energy_above_hull_meV_per_atom": 139, "magnetic_order": "none"}, "notes_on_the_results": {"notes": ["Part of Te 5p lies far down, among the s bands, which pull its lower mark down to −9.1 eV, so that isn't given as a value.", "Within 1.5 eV of the Fermi level the density of states, per eV and atom and averaged over about 0.1 eV, is highest (0.93) at −1.35 eV. Within 1.5 eV of the Fermi level it is lowest (0.16) at +0.40 eV.", "The remaining notes are on the crystal's structure and ground state.", "Started from a learned potential's guess instead, DFT relaxes the crystal into another form, with space group C2/m and 25.26 Å³ per atom, which is 65 meV per atom lower, and which the energy above the hull doesn't count."]}, "run_times": {"this_property": ["Our DFT code, r²SCAN+rVV10 single point with density of states (10 atoms, 225 k-points, 1,296-point k-mesh for the density of states): 84 s on 16 vCPUs (AMD EPYC)."]}}